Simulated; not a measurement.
{"material": "amorphous Ge₂₀Te₅₂S₂₈", "nominal_atomic_percent": {"Ge": 20.0, "S": 28.0, "Te": 52.0}, "how_its_cells_were_made": "A learned potential (a NEP) cooled 6 melts of about 100 atoms (starting temperature 1200 K) at 0.7 K/ps, under 0.3 GPa, and another, PET-MAD, annealed them. VASP, in r²SCAN+rVV10 without spin, then relaxed each glass's atoms and volume at 0 K. The melts were cooled under a load, which was chosen to bring six trial glasses near their measured densities. So fast a quench leaves more disorder than a real glass has, and the composition may really crystallise or unmix.", "cells": 6, "density": {"method": "The volume that VASP's r²SCAN+rVV10 gave after the learned potential's quench.", "known_error": "It was about 4% under the measured density in 32 chalcogenide glasses and films.", "g_per_cm3": 4.61}, "thermal_conductivity": {"method": "Calculated by the harmonic theory of Allen and Feldman, in r²SCAN+rVV10 without spin, by our plane-wave PAW DFT code. That relaxed each cell's atoms again at its volume, to 0.003 eV/Å, and found its force constants by perturbation theory, at 300 eV and Γ. They were interpolated to 4×4×4 wavevectors. The long-ranged forces of the Born charges are left out in every cell, and the levels there are smeared by 0.05 eV. A mode's diffusivity sums its couplings to the others by the heat flux, and we gave that sum's delta function a Gaussian's standard deviation of 0.37 to 0.39 meV, which is four spacings of the lower half of the modes. The modes have Bose–Einstein statistics, and the structure is frozen at every temperature. Anharmonicity, the long free paths of sound waves, any electrons' heat and a film's interfaces are left out.", "known_error": "It usually reads low, and it failed its check on changes. For about 35 chalcogenide glasses and films at room temperature, it gave a median of about 0.75 of the measured value, and 0.6 to 1.15 for eight in ten. Most bulk selenides read about 0.7, as did Ge₂Sb₂Te₅, the best-measured film, while one laboratory's films and two Te-rich glasses mostly read high. It followed the changes among bulk Ge–Ga–Se glasses, but among like tellurides it did worse than assuming none. Other temperatures are unchecked, and many such glasses soften or crystallise below 600 K.", "numerical_tests": "In tests on about ten chalcogenide cells, another k-point moved the value at 300 K by up to 4%, and the recommended 500 eV by about 1% at most. Leaving out the Born charges' forces lowered it by 2 to 6%. VASP's force constants, with our own sum, gave 7% more in one cell. Twice the atoms moved GeSe₂'s by −1 ± 3%.", "cautions": ["Some of these results are doubtful; see the notes after them."], "at_300_k_w_per_m_k": 0.129, "its_standard_error_over_the_cells": 0.004, "by_cell_at_300_k_w_per_m_k": {"1": 0.117, "2": 0.136, "3": 0.13, "4": 0.12, "5": 0.13, "6": 0.143}, "thermal_diffusivity_at_300_k_mm2_per_s": 0.108, "by_temperature_w_per_m_k": {"100 K": 0.118, "150 K": 0.124, "200 K": 0.127, "250 K": 0.128, "300 K": 0.129, "400 K": 0.13, "500 K": 0.131, "600 K": 0.131}, "notes_on_the_results": {"cautions": ["In cell 2, some interpolated modes away from Γ are imaginary, and are left out.", "Cell 4: Its response to a field was very uneven, or off by over 10% by the program's estimate, so it was run again without the field.", "Cell 6: Its response to a field was very uneven, or off by over 10% by the program's estimate, so it was run again without the field."]}}, "minimum_thermal_conductivity": {"method": "Cahill and Pohl's formula, for comparison, with the speeds of sound from Voigt's averages of VASP's r²SCAN+rVV10 elastic constants. For those a learned potential proposed how the ions follow a strain.", "known_error": "It reads high. For about 35 chalcogenides, the value at 300 K was a median 1.3 times the measured one, and 1.1 to 2.1 for eight in ten. Such cells' Young's moduli average about 14% under the measured ones, so the speeds are probably a little low.", "longitudinal_and_transverse_speeds_km_per_s": [2.31, 1.28], "at_300_k_w_per_m_k": 0.26, "at_high_temperature_w_per_m_k": 0.27}, "thermodynamics": {"method": "Our harmonic sums over the same r²SCAN+rVV10 modes of our DFT code, at constant volume.", "known_error": "They weren't checked against measurements. They leave out anharmonicity, expansion, the glass transition and the configurational entropy.", "heat_capacity_j_per_g_k": {"100 K": 0.192, "150 K": 0.225, "200 K": 0.243, "250 K": 0.254, "300 K": 0.26, "400 K": 0.267, "500 K": 0.271, "600 K": 0.273}, "vibrational_entropy_at_300_k_j_per_k_and_mole_of_atoms": 42.1, "zero_point_energy_mev_per_atom": 27.9}, "vibrations": {"method": "Our sums over the same harmonic r²SCAN+rVV10 modes and Allen–Feldman diffusivities of our DFT code, with the cells pooled. A participation ratio is 1 where all atoms share a mode's energy equally.", "known_error": "They weren't checked against measurements. In four cells of various glasses, VASP's wavenumbers agreed within about 5 cm⁻¹ (root mean square). So small a cell describes the lowest band poorly, and overstates a localised mode's participation ratio.", "columns": ["per cent of the modes", "their mean diffusivity in mm²/s", "per cent of the conductivity at 300 K", "their mean participation ratio at Γ"], "by_wavenumber_per_cm": {"0 to 50": [19.0, 0.267, 50.0, 0.35], "50 to 100": [26.2, 0.134, 34.2, 0.36], "100 to 150": [16.1, 0.06, 9.3, 0.22], "150 to 200": [14.1, 0.027, 3.6, 0.15], "200 to 250": [5.8, 0.01, 0.5, 0.06], "250 to 300": [1.1, 0.0, 0.0, 0.02], "300 to 350": [5.9, 0.014, 0.6, 0.07], "350 to 400": [9.0, 0.02, 1.4, 0.12], "400 to 450": [2.8, 0.01, 0.2, 0.08]}}, "run_times": ["r²SCAN+rVV10 relaxation, perturbation theory and Allen–Feldman sums in our DFT code, 6 runs (100 atoms): 806 to 959 s each on 16 vCPUs (AMD EPYC).", "r²SCAN+rVV10 relaxation, perturbation theory with a field and Allen–Feldman sums in our DFT code, 2 runs (100 atoms): 984 to 1,148 s each on 16 vCPUs (AMD EPYC)."]}